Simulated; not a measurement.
{"formula": "WPd3Pt4", "space_group": "I4/mmm", "property": "relaxed structure and formation energy", "method": {"name": "r²SCAN", "program": "dft", "known_error": "On alloys and other crystals with few anions or none in our tests, it missed measured formation enthalpies by 0.05 eV per atom and volumes by 1.5% on average. Its competing phases and elements may have used any of our builds. Put on one zero, their energies agreed within 0.13 meV per atom in nine of ten, but about one magnetic run in fifty ended in another state."}, "notes": ["A learned potential took the relaxation's first steps, and DFT finished it. No distortion of lower symmetry was looked for, except any that an order of spins or orbitals brings, so the crystal may be unstable against one.", "The values with spin–orbit coupling rest on a further run, with no atom moved. All the others leave it out.", "The hull is built from a list of measured and predicted phases of these elements, in the same method. Most of those were relaxed by a learned potential and then loosely by DFT, which in a few left the potential's cell as it was.", "In our tests the cohesive energies of 22 transition metals missed by 0.4 eV per atom on average, and a compound carries its elements' errors in proportion.", "The states at the Fermi level are averaged over about 0.1 eV.", "A label such as Pd1 counts that element's sites, in the structure's order.", "The formation energy is relative to bcc W, fcc Pd (ferromagnetic in r²SCAN, unlike the real metal; the moments lower that metal by about 10 meV per Pd atom) and fcc Pt.", "Our list of phases has no other structure of this formula, so none was compared."], "values": {"formation_energy_eV_per_atom": -0.173, "energy_above_hull_meV_per_atom": 21, "cohesive_energy_eV_per_atom": 5.55, "band_gap_eV": 0.0, "states_at_fermi_level_per_eV_per_atom": 0.62, "unenhanced_sommerfeld_coefficient_mJ_per_K2_per_mol_of_atoms": 1.47, "density_g_per_cm3": 17.59, "volume_Å3_per_atom": 15.15, "magnetic_order": "none", "formation_energy_with_spin_orbit_eV_per_atom": -0.165, "band_gap_with_spin_orbit_eV": 0.0, "states_at_fermi_level_with_spin_orbit_per_eV_per_atom": 0.61, "dimensions_of_bonding": 3, "is_polar": false, "nearest_neighbours_Å": {"Pd–Pt": 2.71, "W–Pt": 2.71, "Pd–Pd": 2.79}, "neighbours": {"W": "8 Pt at 2.71 Å and 4 Pd at 2.79 Å [cuboctahedron]", "Pd1": "8 Pt at 2.71 Å and 4 W at 2.79 Å [cuboctahedron]", "Pd2": "4 Pd at 2.79 Å and 8 Pt (4 at 2.81 and 4 at 2.86 Å) [cuboctahedron]", "Pt": "2 W at 2.71 Å, 6 Pd (2 at 2.71, 2 at 2.81 and 2 at 2.86 Å) and 4 Pt at 2.79 Å [cuboctahedron]"}, "shortest_distances_of_other_pairs_Å": {"W–W": 3.95}, "lowest_mixture_of_other_formulas": [{"formula": "WPd4Pt4", "space_group": "I4/mmm", "share_of_atoms": 0.844, "formation_energy_eV_per_atom": -0.179, "structure_is_from": "Alexandria"}, {"formula": "WPt4", "space_group": "I4/m", "share_of_atoms": 0.156, "formation_energy_eV_per_atom": -0.276, "structure_is_by_analogy": true}], "energy_above_that_mixture_meV_per_atom": 21}, "structure": {"cell": {"a": 3.946, "c": 15.561}, "sites": [["W", "2a", 0, 0, 0], ["Pd", "2b", 0, 0, 0.5], ["Pd", "4e", 0, 0, 0.2523], ["Pt", "8g", 0, 0.5, 0.1195]], "relaxed_in": "r²SCAN", "before_relaxation": {"source": "a calculated one from the Alexandria database", "space_group": "I4/mmm", "cell": {"a": 3.981, "c": 15.672}, "sites": [["W", "2a", 0, 0, 0], ["Pd", "2b", 0, 0, 0.5], ["Pd", "4e", 0, 0, 0.2521], ["Pt", "8g", 0, 0.5, 0.1196]]}}, "notes_on_the_results": {"notes": ["No lower state came from starting with parallel or opposed spins."]}, "run_times": {"relaxation_and_ground_state": ["The learned potential PET-MAD, first guess at the structure, which DFT may not use (8 atoms): 14 s on 4 vCPUs (AMD EPYC).", "r²SCAN single point, 10 runs: from 8 s (8 atoms, 243 k-points, light settings) to 32 s (16 atoms, 196 k-points, spin-polarised, light settings) on 4 vCPUs (AMD EPYC), summing to 2.1 min.", "r²SCAN single point, 2 runs (16 atoms, spin-polarised, light settings): 15 s (200 k-points) and 21 s (288 k-points) on 16 vCPUs (AMD EPYC).", "r²SCAN relaxation (8 atoms, 400 k-points, 5 steps): 21 s on 4 vCPUs (AMD EPYC).", "r²SCAN single point with band energies (8 atoms, 400 k-points, bands at 172 k-points): 23 s on 4 vCPUs (AMD EPYC).", "r²SCAN single point with density of states (8 atoms, 144 k-points, 1,152-point k-mesh for the density of states): 14 s on 4 vCPUs (AMD EPYC).", "r²SCAN+SOC single point with density of states (8 atoms, 144 k-points, 1,152-point k-mesh for the density of states): 16 s on 16 vCPUs (AMD EPYC).", "Together these used 27 vCPU-minutes."]}}